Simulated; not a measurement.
{"formula": "Sc3I7Cl", "space_group": "Cm", "property": "magnetic ground state among collinear orders", "method": {"name": "r²SCAN+rVV10", "program": "dft", "known_error": "On oxides and halides that come out as metals without a U in our tests, it told rightly whether a magnet has a net moment or is an antiferromagnet in 25 of 44, and gave moments to 32 of 38 that have no magnetic order. Its competing phases and elements may have used any of our builds. Put on one zero, their energies agreed within 0.13 meV per atom in nine of ten, but about one magnetic run in fifty ended in another state."}, "notes": ["The moments are spins alone, and a site's is that within a sphere whose radius is about 0.4 of its atom's shortest bond.", "A label such as Sc1 counts that element's sites, in the structure's order.", "The values with spin–orbit coupling rest on a further run, with no atom moved and the spins started along c. All the others leave it out.", "The polarisation is averaged over about 0.1 eV.", "Without a U, r²SCAN+rVV10 can turn an insulating oxide or halide with moments into a metal.", "r²SCAN+rVV10 can give a metal moments that are too large, or that the real one lacks, and can choose the wrong order."], "caution": "Some of these results are doubtful; see the notes after them.", "values": {"magnetic_order": "ferromagnetic", "kind_of_order_is_decided_in_this_method": false, "net_moment_μB_per_formula_unit": 1.0, "magnetisation_T": 0.03, "site_moments_μB": {"Sc1": 0.23, "Sc2": 0.22}, "spin_polarisation_at_fermi_level_percent": 100, "whole_band_gap_of_the_insulating_spin_eV": 2.22, "with_spin_orbit": {"sizes_of_spin_moments_μB": {"Sc": 0.22}, "net_spin_moment_μB_per_formula_unit": 1.0}, "without_it_on_the_same_k_points": {"sizes_of_spin_moments_μB": {"Sc": 0.22}, "net_spin_moment_μB_per_formula_unit": 1.0}, "list_of_orders": [{"order": "parallel spins", "energy_meV_per_magnetic_atom": 0}, {"order": "spins opposed in none of the Sc1–Sc2 pairs at 3.94 Å, none at 4.14 Å, all of the Sc2–Sc2 pairs at 6.81 Å and none of the Sc1–Sc2 pairs at 7.01 Å", "energy_meV_per_magnetic_atom": 0.3}, {"order": "spins opposed in none of the Sc1–Sc2 pairs at 3.94 Å, none at 4.14 Å and all at 7.01 Å (0.2 μB on only 2/3 of the Sc)", "energy_meV_per_magnetic_atom": 11.6}, {"order": "spins opposed in all of the Sc1–Sc2 pairs at 3.94 Å, none at 4.14 Å, all of the Sc2–Sc2 pairs at 6.81 Å and half of the Sc1–Sc2 pairs at 7.01 Å (0.2 μB on only 1/3 of the Sc)", "energy_meV_per_magnetic_atom": 20}]}, "structure": {"cell": {"a": 14.014, "b": 8.083, "c": 9.772, "beta": 135.81}, "sites": [["Sc", "2a", 0, 0, 0], ["Sc", "4b", 0.2427, 0.2442, 0.9973], ["I", "2a", 0.4524, 0, 0.2454], ["I", "2a", 0.54, 0, 0.7535], ["I", "2a", 0.9556, 0, 0.2533], ["I", "4b", 0.2047, 0.2506, 0.25], ["I", "4b", 0.2896, 0.2511, 0.7532], ["Cl", "2a", 0.0643, 0, 0.8041]], "relaxed_in": "r²SCAN+rVV10", "starting_structure": "a calculated one from the Alexandria database"}, "ground_state": {"method": "r²SCAN+rVV10", "program": "dft", "energy_above_hull_meV_per_atom": 29}, "notes_on_the_results": {"notes": ["By their coarse meshes of k-points, the list's energies can be several meV off.", "The magnetic order is undecided, since the lowest states are too close to rank with confidence. One of them has opposed spins and no net moment, and the values are for another.", "This is the lowest state found from 16 collinear starts. The list's distances and energies, per Sc, are from rougher runs with fewer k-points, on the structure relaxed from parallel spins. With the two compared states relaxed and with the full k-points, the best other state lies 0.2 meV per Sc higher. The list leaves out further states, from +17.8 up.", "The ground state's Fermi level lies about 0.3 eV above a gap of about 1.7 eV, with 1 electron between them for every 11 atoms. It is a half-metal, with its gap in the minority spin."]}}